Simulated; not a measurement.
{"formula": "Sr(IO3)2·H2O", "space_group": "C2/c", "property": "lattice thermal conductivity", "of": {"temperature_K": 300}, "method": {"name": "harmonic phonons by finite displacements in r²SCAN", "program": "Our DFT code for the forces and phonopy 4.13 for the interpolation, with our own scripts for the force constants and sums", "known_error": "In our tests of r²SCAN, 11 of 136 crystals with a measured structure had an imaginary mode, and in 7 crystals whose lowest mode was at 20i to 73i cm⁻¹, VASP's lay within 9 cm⁻¹ of it."}, "notes": ["Wavevectors q are in the reciprocal axes of the conventional cell.", "The values leave out spin–orbit coupling.", "The remaining notes are on the crystal's structure and ground state.", "The gap in r²SCAN is typically 20 to 30% too narrow, by our tests."], "caution": "Some of these results are doubtful; see the notes after them.", "values": {"conductivity_W_per_m_K": null}, "structure": {"cell": {"a": 13.26, "b": 7.738, "c": 8.906, "beta": 133.09}, "sites": [["Sr", "4e", 0, 0.1589, 0.25], ["H", "8f", 0.0269, 0.2384, 0.8618], ["I", "8f", 0.1889, 0.4674, 0.704], ["O", "4e", 0, 0.8338, 0.25], ["O", "8f", 0.0816, 0.3372, 0.0926], ["O", "8f", 0.1437, 0.0667, 0.621], ["O", "8f", 0.183, 0.4132, 0.5001]], "relaxed_in": "r²SCAN", "starting_structure": "a measured one from the Crystallography Open Database"}, "ground_state": {"method": "r²SCAN", "program": "our DFT code", "energy_above_hull_meV_per_atom": 5, "magnetic_order": "none"}, "notes_on_the_results": {"notes": ["No conductivity was calculated, since the Boltzmann equation needs every phonon to be real.", "There are imaginary modes at 3 of the 6 wavevectors that were calculated. The lowest calculated mode is 26i cm⁻¹ at q = (1/2, 1/2, 0). It has 70% of its kinetic energy on O, 17% on Sr and 12% on I. O moves furthest. So the crystal would distort at 0 K, unless zero-point motion prevents it. Heat can make such a structure stable, which harmonic phonons can't show."]}, "run_times": {"this_property": ["Our DFT code, r²SCAN single point, 39 runs (24 atoms, 32 k-points): 17 to 28 s each on 4 vCPUs (AMD EPYC), summing to 15 min.", "Our DFT code, r²SCAN single point, 129 runs (48 atoms, 16 k-points): 12 to 23 s each on 16 vCPUs (AMD EPYC), summing to 37 min.", "Our DFT code, r²SCAN DFPT permittivity and Born charges with their ground state (24 atoms, 3×3×3 k-mesh, further k-points of its own for the field's response): 18 s on 16 vCPUs (AMD EPYC).", "phonopy, phonon spectrum and thermal properties from given force constants (24 atoms): 10 s on 4 vCPUs (AMD EPYC).", "phonopy, phonon density of states from given force constants (24 atoms): 5 s on 4 vCPUs (AMD EPYC).", "Together these used 11 vCPU-hours."]}}